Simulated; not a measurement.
{"formula": "CaAu2In4", "space_group": "Cmmm", "property": "optical response and colour of a metal", "method": {"name": "r²SCAN", "program": "dft", "known_error": "In our tests on 21 metals, its reflectance near 633 nm missed the measured one by 4 percentage points in the median, but by 19 to 28 in copper, TiN and AuAl₂, and in an earlier test by 38 in VN."}, "notes": ["The spectrum is that of independent particles, without local fields or spin–orbit coupling. The free electrons' damping isn't calculated, but taken as 0.1 eV. The transitions between bands are smeared by 0.1 eV, and their lifetimes, which would smooth peaks and dips, are left out.", "A reflectance is a flat surface's at normal incidence, and the colour is that of its mirror reflection in daylight. They and ε are means over polarisations. The film is free-standing and has that mean ε, and the sunlight is AM1.5G. The sphere is far smaller than the wavelength, and a value for a range is a mean over photon energy.", "r²SCAN puts the filled d bands of Au too high, so any transitions from them begin too low, in a true metal by some tenths of an eV.", "The lowest plasmon is taken as the first energy at which ε₁ rises through zero with an ε₂ under 2, or under 5 if that zero is sharp. The strongest peak of energy loss can lie far higher. Over 8 eV ε₁ often grazes zero, so the plasmon can be many eV wide, and another zero could have counted. Its energy hasn't been tested against measurement."], "structure": {"cell": {"a": 4.452, "b": 17.736, "c": 4.284}, "sites": [["Ca", "2a", 0, 0, 0], ["Au", "4j", 0, 0.4248, 0.5], ["In", "4i", 0, 0.3153, 0], ["In", "4j", 0, 0.1724, 0.5]], "relaxed_in": "r²SCAN", "starting_structure": "a calculated one from the Alexandria database"}, "values": {"unscreened_plasma_energy_of_free_electrons_eV": 6.06, "least_unscreened_plasma_energy_over_polarisations_eV": 4.15, "polarisation_of_plasmon_and_onset": "along a", "lowest_plasmon_eV": 10.95, "interband_onset_eV": null, "reflectance_percent": {"450 nm": 79, "550 nm": 77, "633 nm": 78, "650 nm": 78}, "permittivity_at_633_nm": {"ε1": -25, "ε2": 25}, "interband_ε2": {"0.5 eV": 50, "0.75 eV": 52, "1 eV": 58, "1.25 eV": 52, "1.5 eV": 48, "2 eV": 23, "3 eV": 7.6, "5 eV": 3.1}, "plasmonic_quality_−ε1/ε2_at_633_nm": 0.99, "colour_CIELAB": {"L*": 91, "a*": 0, "b*": -1, "C*": 1}, "sunlight_absorbed_by_an_opaque_piece_percent": 22, "daylight_through_a_10_nm_film_percent": 16, "width_of_hyperbolic_range_eV": 0.0, "absorption_of_a_small_sphere_in_water_um2_per_um3": {"400 to 700 nm": 8.7, "700 to 1350 nm": 2.3}, "mean_interband_ε2_from_800_to_2500_nm": 53}, "ground_state": {"method": "r²SCAN", "program": "dft", "energy_above_hull_meV_per_atom": 119, "magnetic_order": "none"}, "notes_on_the_results": {"notes": ["The free electrons' plasma energy is 6.06 eV (7.2 along a, 4.1 along b and 6.4 along c). The plasmon is given for light polarised along a, where the crystal conducts best. With the transitions between bands, the lowest plasmon lies at 10.95 eV, where that polarisation's ε₁ rises through zero and ε₂, with the free electrons' part, is 0.68.", "For light polarised along a, the ε₂ of the transitions between bands is already over 1 at 0.3 eV, the lowest energy that is looked at, so no onset is given. A clear window, in which it stays under 1 just above the plasmon, is looked for only where the plasmon lies under 5 eV.", "At 633 nm, depending on the polarisation, it reflects 78% along a, 74% along b and 81% along c, a contrast of 7 points.", "The absorption of a small sphere of it in water has no strong, clear peak between 0.5 and 5 eV, but rises to 163 μm² per μm³ by 5 eV. The sphere's plasmon needs ε₁ near −3.5 and a small ε₂.", "From 0.51 eV to 1.22 eV, ε₁ is negative for one polarisation and positive for another. But to count as hyperbolic it has to be larger in size than ε₂ in both, and no such range is 0.05 eV wide. Within that stretch it comes nearest at 0.76 eV, where ε is −83 + 65i along a, 33 + 65i along b and −41 + 51i along c."]}, "run_times": {"this_property": ["r²SCAN single point with independent-particle optics (7 atoms, 384 k-points, 192-point k-mesh for the optics, 105 bands, k·p interpolation between the k-points): 2.0 min on 4 vCPUs (Intel Xeon)."]}}